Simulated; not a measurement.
{"formula": "CoPt(NH3)4(C2O4)2·4H2O", "space_group": "I222", "property": "effective masses", "method": {"name": "r²SCAN+U+rVV10 without spin–orbit coupling or phonons, as the bare bands' conductivity masses, averaged over each edge's carriers at 300 K", "program": "The DFT code and BoltzTraP2 26.3.1"}, "notes": ["A carrier's mass is the harmonic mean over directions.", "The distance to the next band is the least at one k-point, among the states within 0.1 eV of the edge.", "A density-of-states mass is that of one band with both spins which would hold as many carriers.", "Spin–orbit coupling on its heavy atoms can change the masses markedly.", "The moments are held in their order, which a real crystal may have lost at 300 K. Another order, even of nearly the same energy, can halve or double a heavy mass.", "Values are capped at 50 mₑ. A heavier mass is only rough, and the interpolation's noise can make it far too light.", "These masses can depend strongly on the U, and with the same U two codes differed by a quarter in one of our tests. Real carriers in such a crystal may hop as small polarons, which are left out.", "Coordinates of k are in the reciprocal axes of the conventional cell.", "The remaining notes are on the crystal's structure and ground state.", "In our tests on oxides, the gap in r²SCAN with a U missed measured ones by 0.5 eV on average, and was about as often too wide as too narrow.", "With spin–orbit coupling a gap in r²SCAN+U+rVV10 is usually too narrow, so it needn't be nearer the real one than the gap without.", "r²SCAN+U+rVV10 can choose the wrong magnetic order, or give one to a crystal that really has none."], "caution": "Some of these results are doubtful; see the notes after them.", "values": {"electron_mass_mₑ": 27, "electron_masses_by_direction_mₑ": {"along a": 14, "along b": 24, "along c": "over 50"}, "electron_density_of_states_mass_mₑ": 13, "effective_density_of_conduction_states_at_300_K_per_cm3": 1.2e+21, "conduction_bottom_at": "near k = (0.53, 0, 0)", "distance_to_the_next_conduction_band_of_its_spin_eV": 0.07, "distance_to_the_conduction_bottom_of_the_other_spin_eV": 0.01, "hole_mass_mₑ": 30, "hole_masses_by_direction_mₑ": {"along b": 15, "along a": 37, "along c": "over 50"}, "hole_density_of_states_mass_mₑ": 14, "effective_density_of_valence_states_at_300_K_per_cm3": 1.4e+21, "valence_top_at": "Γ", "distance_to_the_next_valence_band_of_its_spin_eV": 0.0, "distance_to_the_valence_top_of_the_other_spin_eV": 0.02}, "structure": {"cell": {"a": 7.085, "b": 7.077, "c": 15.076}, "sites": [["N", "8k", 0.2074, 0.0025, 0.405], ["H", "8k", 0.0056, 0.3895, 0.3138], ["H", "8k", 0.1395, 0.4983, 0.5541], ["H", "8k", 0.1491, 0.0182, 0.3434], ["H", "8k", 0.2007, 0.387, 0.9125], ["H", "8k", 0.2124, 0.3821, 0.0959], ["Co", "2a", 0, 0, 0], ["Pt", "2c", 0, 0, 0.5], ["C", "8k", 0.0061, 0.11, 0.1821], ["O", "4e", 0.2834, 0, 0], ["O", "4j", 0, 0.5, 0.3533], ["O", "8k", 0.0039, 0.1899, 0.1068], ["O", "8k", 0.0176, 0.1884, 0.2555]], "relaxed_in": "r²SCAN+U+rVV10 (U = 2.3 eV on Co)", "starting_structure": "a calculated one from the Open Quantum Materials Database"}, "ground_state": {"method": "r²SCAN+U+rVV10", "program": "dft", "energy_above_hull_meV_per_atom": 47, "magnetic_order": "ferromagnetic", "kind_of_order_is_decided_in_this_method": false}, "notes_on_the_results": {"notes": ["Electrons, whose edge lies at a point near k = (0.53, 0, 0): 14.5 mₑ along a, 24.5 along b and 330 along c, with a harmonic mean of 26.6. Their density-of-states mass, that of one band with both spins which would hold as many carriers as all their valleys do, is 13.3 mₑ. At the edge's own wavevector, the next band of its spin lies 0.11 eV higher. Among the states within 0.1 eV of the edge, that vertical distance falls to about 0.07 eV. The other spin's edge lies about 0.01 eV higher.", "Holes, whose edge lies at Γ: 15.4 mₑ along b, 37.0 along a and 120 along c, with a harmonic mean of 29.9. Their density-of-states mass, that of one band with both spins which would hold as many carriers as all their valleys do, is 14.3 mₑ. At the edge's own wavevector, the next band of its spin lies 0.15 eV lower. Among the states within 0.1 eV of the edge, that vertical distance falls to zero. The other spin's edge lies about 0.02 eV lower.", "HSE06 puts the valence top at zone-boundary point k = (0, 0, 1), so the holes' masses may differ from these.", "The remaining notes are on the crystal's structure and ground state.", "The magnetic order is undecided, since the lowest states are too close to rank with confidence. The spins lie 7.1 Å or more apart and hardly couple, so they would be paramagnetic at all but the lowest temperatures."], "on_the_method": {"known_error": "We have no test on magnets or on crystals of molecules or on bands as narrow as its electrons' and holes', whose masses depend strongly on the functional and the U, and whose real carriers often hop as small polarons."}}, "run_times": {"this_property": ["r²SCAN+U+rVV10 single point with band energies, 5 runs (42 atoms, 128 k-points, spin-polarised): from 29 s (bands at 1 k-point) to 3.5 min (bands at 320 k-points) on 16 vCPUs (AMD EPYC), summing to 9.5 min.", "BoltzTraP2, band interpolation and Boltzmann transport (42 atoms, 14 bands, 141 irreducible k-points): 6 s on 4 vCPUs (AMD EPYC).", "Together these used 2.5 vCPU-hours."]}}